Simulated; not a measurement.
{"formula": "HoP5", "space_group": "P2_1/m", "property": "lattice thermal conductivity", "of": {"temperature_K": 600}, "method": {"name": "the phonons' Boltzmann equation with three-phonon, four-phonon and isotope scattering, and wave-like tunnelling between branches, on forces from r²SCAN", "program": "Our DFT code, phono3py 4.13 and FourPhonon 1.3, with our own scripts for the force constants", "known_error": "In our test of r²SCAN near 300 K on 44 crystals that are bonded in three dimensions, it lay typically 13% above single crystals' measured values and 50% above polycrystals', and one in ten was off by a factor of 2."}, "notes": ["The conductivity is a mean over directions, for the perfect lattice as it is at 0 K, whether or not that survives to this temperature.", "The force constants were fitted to the forces in 118 randomly displaced supercells, with Born charges found by perturbation theory in our DFT code with r²SCAN.", "The strongest bonds set the cubic forces' share, which says little of a loosely held atom.", "The carriers' medians are weighted by the heat that each mode carries, and that of the free path needn't be the product of the other two. These medians follow whichever modes still carry the heat, so more scattering can raise them.", "Branches are counted from the lowest at each wavevector.", "The phonons' mesh has 847 wavevectors, and a listed mode's share of the heat is that of all its equivalent wavevectors together. The modes nearest Γ also stand for the longer waves that the mesh misses, so their shares, and those of the lowest frequencies, depend on the mesh.", "Tunnelling between branches is in the conductivity, and is left out of the shares of the heat and of the medians.", "The 4f levels of Ho, which scatter phonons and hold heat in a real crystal, are left out.", "An element's sites are numbered in the order in which the structure lists them.", "Wavevectors q are in the reciprocal axes of the conventional cell.", "Our tests of these vibrations against measurement had no crystal with a partly filled 4f shell in the core.", "The remaining notes are on the crystal's structure and ground state.", "Ho is calculated as trivalent, with its 4f electrons held in the core, so their moment and levels are left out. Its PAW file is pslibrary's, regenerated with an added f projector that was set by agreement with VASP."], "caution": "The crystal's structure or ground state is in some doubt; see the notes after the results.", "values": {"conductivity_W_per_m_K": 3.7, "conductivity_by_axis_W_per_m_K": {"a": 3.0, "b": 4.4, "c": 3.8}, "principal_conductivities_W_per_m_K": [2.7, 3.9, 4.4], "isotopically_pure_conductivity_W_per_m_K": 3.7, "conductivity_in_100_nm_grains_W_per_m_K": 2.4, "conductivity_by_axis_within_one_100_nm_grain_W_per_m_K": {"a": 2.0, "b": 3.0, "c": 2.4}, "frequency_below_which_heat_is_carried_in_100_nm_grains_cm-1": {"50%": 66, "90%": 166}, "percent_of_heat_by_the_lowest_three_branches_in_100_nm_grains": 62, "lattice_thermal_diffusivity_mm2_per_s": 1.9, "isochoric_heat_capacity_MJ_per_m3_K": 1.96, "heat_carriers": {"median_free_path_nm": 39, "median_speed_km_per_s": 2.9, "median_lifetime_ps": 11, "percent_of_heat_capacity_that_carries_half_the_heat": 0.67}, "frequency_below_which_heat_is_carried_cm-1": {"50%": 51, "90%": 138}, "percent_of_heat_by_frequency_cm-1": {"0 to 40": 35, "40 to 60": 24, "60 to 80": 15, "80 to 100": 9, "100 to 120": 3, "120 to 140": 4, "140 to 160": 2, "160 to 180": 2, "180 to 200": 1, "over 200": 4}, "percent_of_heat_by_branch": {"1": 26, "2": 24, "3": 24, "4": 5, "5": 4, "6": 2, "7 to 36": 15}, "modes_that_carry_the_most_heat": [{"branch": 3, "at": "q = (0, 1/7, 0)", "equivalent_wavevectors": 2, "frequency_cm-1": 32, "speed_km_per_s": 6.0, "lifetime_ps": 65, "percent_of_heat": 4.1}, {"branch": 3, "at": "q = (0, 0, 1/11)", "equivalent_wavevectors": 2, "frequency_cm-1": 34, "speed_km_per_s": 5.7, "lifetime_ps": 33, "percent_of_heat": 2.3}, {"branch": 2, "at": "q = (0, 1/7, 1/11)", "equivalent_wavevectors": 4, "frequency_cm-1": 29, "speed_km_per_s": 3.6, "lifetime_ps": 49, "percent_of_heat": 2.3}, {"branch": 3, "at": "q = (1/11, 0, 0)", "equivalent_wavevectors": 2, "frequency_cm-1": 30, "speed_km_per_s": 4.8, "lifetime_ps": 39, "percent_of_heat": 2.1}, {"branch": 3, "at": "q = (0, 1/7, 1/11)", "equivalent_wavevectors": 4, "frequency_cm-1": 43, "speed_km_per_s": 5.3, "lifetime_ps": 21, "percent_of_heat": 2.1}, {"branch": 1, "at": "q = (1/11, 0, −1/11)", "equivalent_wavevectors": 2, "frequency_cm-1": 25, "speed_km_per_s": 3.2, "lifetime_ps": 90, "percent_of_heat": 2.0}, {"branch": 2, "at": "q = (1/11, 1/7, 0)", "equivalent_wavevectors": 4, "frequency_cm-1": 27, "speed_km_per_s": 3.3, "lifetime_ps": 42, "percent_of_heat": 1.7}, {"branch": 3, "at": "q = (1/11, 1/7, 0)", "equivalent_wavevectors": 4, "frequency_cm-1": 43, "speed_km_per_s": 5.2, "lifetime_ps": 16, "percent_of_heat": 1.6}], "heat_capacity_weighted_anharmonic_linewidth_percent_of_frequency": 2.1, "cubic_forces_at_classical_thermal_displacements_percent_of_harmonic": 23, "four_phonon_percent_of_heat_carrying_phonons_scattering": 6, "tunnelling_percent_of_conductivity": 4}, "structure": {"cell": {"a": 4.945, "b": 9.382, "c": 5.342, "beta": 102.37}, "sites": [["Ho", "2e", 0.0028, 0.25, 0.3474], ["P", "2e", 0.278, 0.25, 0.893], ["P", "4f", 0.2866, 0.5289, 0.4037], ["P", "4f", 0.3842, 0.5924, 0.0445]], "relaxed_in": "r²SCAN", "starting_structure": "a calculated one from the Materials Project"}, "ground_state": {"method": "r²SCAN", "program": "our DFT code", "energy_above_hull_meV_per_atom": 0, "magnetic_order_without_4f_moments": "none"}, "notes_on_the_results": {"notes": ["The direction of the lowest principal value lies 18° from the normal to b and c.", "The conductivity would be 7% higher without four-phonon scattering, and unchanged in the relaxation-time approximation.", "Our own correction for the longest sound waves, which phono3py's mesh samples poorly, gives 13% of the conductivity.", "The grains' walls are taken to scatter every phonon. The conductivity in grains includes 0.14 W/(m K) of tunnelling, which was calculated again with the walls' scattering added to the modes' widths. The values by axis within one grain include tunnelling.", "Tunnelling isn't calculated again for the mean values without four-phonon scattering and with one isotope of each element, but is held at 0.14 W/(m K).", "By the fitted force constants, the lowest optical mode at Γ is 79 cm⁻¹, moving the atoms mostly along a, with 97% of its kinetic energy on Ho; and the lowest mode of the waves that double the cell, at q = (0, 1/2, 0), is 51 cm⁻¹, with 57% of its kinetic energy on Ho and 43% on P (17% on P2 and 16% on P3). A mode can be low because its atoms are heavy, so these shares needn't show which atom is held most loosely.", "A separate calculation of its harmonic spectrum, by frozen waves, found no imaginary mode at its own wavevectors.", "The remaining notes are on the crystal's structure and ground state.", "In r²SCAN, a gap as narrow as this crystal's is often half the real one, or less."]}, "run_times": {"this_property": ["Drawing of randomly displaced supercells: 1 s on 4 vCPUs (Intel Xeon).", "Our DFT code, r²SCAN single point, 122 runs: from 12 s (36 atoms, 24 k-points) to 67 s (60 atoms, 48 k-points) on 16 vCPUs (AMD EPYC), summing to 46 min.", "Our DFT code, r²SCAN DFPT permittivity and Born charges with their ground state (12 atoms, 108 k-points, 192-point k-mesh for the field's response in a reduced basis, 1,320-point k-mesh for the sum of the electric susceptibility): 2.1 min on 16 vCPUs (AMD EPYC).", "phono3py and FourPhonon, phonon Boltzmann transport with three-phonon scattering and randomly sampled four-phonon processes, after a fit of force constants to given forces (12 atoms, 847 three-phonon q-points): 5.7 min on 16 vCPUs (AMD EPYC).", "Together these used 14 vCPU-hours."]}}